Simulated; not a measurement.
{"formula": "Ba3Pb2(BO3)3Br", "space_group": "C222_1", "property": "piezoelectric response", "method": {"name": "r²SCAN, from the Berry phases and stresses of strained cells, the Born charges and the vibrations at Γ, at 0 K", "program": "dft", "known_error": "In our tests of r²SCAN on three crystals like wurtzite, d₃₃ was 2 to 20% from the measured one, and a soft crystal's coefficients, or those whose electrons' and atoms' parts largely cancel, can be much further off."}, "notes": ["The coefficients are the independent ones of one domain, in Voigt's notation, with x along a and y in the plane of a and b. e is for a held strain, and d for a free crystal. Both change sign in the inverted crystal.", "The values leave out spin–orbit coupling.", "The remaining notes are on the crystal's structure and ground state.", "The gap in r²SCAN is typically 20 to 30% too narrow, by our tests.", "With spin–orbit coupling a gap in r²SCAN is usually too narrow, so it needn't be nearer the real one than the gap without."], "caution": "Some of these results are doubtful; see the notes after them.", "structure": {"cell": {"a": 10.576, "b": 14.161, "c": 8.139}, "sites": [["Ba", "4a", 0.2399, 0, 0], ["Ba", "4b", 0, 0.3481, 0.25], ["Ba", "4b", 0, 0.6485, 0.25], ["Pb", "8c", 0.1521, 0.1185, 0.4157], ["B", "4a", 0.619, 0, 0], ["B", "8c", 0.2121, 0.2179, 0.0422], ["O", "4a", 0.489, 0, 0], ["O", "8c", 0.139, 0.1622, 0.1439], ["O", "8c", 0.1636, 0.3033, 0.9892], ["O", "8c", 0.169, 0.3103, 0.4937], ["O", "8c", 0.1823, 0.4937, 0.8503], ["Br", "4b", 0, 0.9126, 0.25]], "relaxed_in": "r²SCAN", "starting_structure": "a calculated one from the Materials Project"}, "values": {"largest_longitudinal_e_C_per_m2": 0.05, "largest_longitudinal_d_pC_per_N": 0.8, "largest_shear_d_pC_per_N": 6.4, "size_of_hydrostatic_d_pC_per_N": 0.0, "largest_longitudinal_g_mV_m_per_N": 5.7, "largest_thickness_coupling_k2_percent": 0.0, "largest_shear_thickness_coupling_k2_percent": 0.5, "largest_clamped_film_e31f_C_per_m2": 0.18, "largest_harvesting_figure_GPa": 0.26, "e_C_per_m2": {"e14": 0.17, "e25": 0.11, "e36": -0.14}, "d_pC_per_N": {"d14": 6.4, "d25": 3.7, "d36": -6.0}, "elastic_constants_GPa": {"C11": 75.9, "C12": 31.4, "C13": 43.5, "C22": 84.6, "C23": 38.9, "C33": 87.4, "C44": 26.1, "C55": 29.5, "C66": 23.4}}, "ground_state": {"method": "r²SCAN", "program": "dft", "energy_above_hull_meV_per_atom": 0, "magnetic_order": "none"}, "notes_on_the_results": {"notes": ["The longitudinal e is largest in size along (x, y, z) = (0.58, 0.58, 0.58), at +0.05 C/m². Of that, −0.14 comes from the electrons with the atoms held, and +0.19 from the atoms' shifts.", "A plate's most nearly longitudinal thickness vibration has a coupling k² of under 0.1%, however the plate is cut. A shear thickness vibration's k² is up to 0.5%, with the normal along (x, y, z) = (0.74, 0.67, 0.00). Its motion is along (x, y, z) = (0.00, 0.00, 1.00), with an e of 0.14 C/m² in size and a stiffness at zero field of 28.0 GPa. The static permittivity along that normal is 15.6.", "In a film that its substrate holds in the plane, the transverse coefficient e₃₁,f, which is the charge on its faces for a stretch in the plane, is up to 0.18 C/m² in size, with the film's normal along (x, y, z) = (0.55, 0.34, 0.76). With that normal, e₃₁,f is −0.18 C/m² for a stretch along (x, y, z) = (−0.48, −0.62, 0.62), against +0.09 for one across that. Of the −0.18, +0.04 comes from the electrons with the atoms held, and −0.22 from the atoms' shifts. The harvesting figure e₃₁,f²/ε is up to 0.26 GPa, with the normal along a, where e₃₁,f is 0.17 C/m² in size and the film's relative permittivity is 11.7.", "In size, the largest longitudinal d is 0.8 pC/N, along (x, y, z) = (0.58, 0.58, 0.58). The largest voltage coefficient g of a plate with electrodes on its faces, which is d over the free crystal's permittivity, both along its normal, is 5.7 mV m/N, along (x, y, z) = (0.62, 0.52, 0.59). The largest shear coefficient of any cut is 6.4 pC/N in size, with the field along a, and the shear in the plane normal to the field. The crystal isn't polar, so an equal pressure on all sides gives no polarisation.", "The electrons' and the atoms' parts largely cancel, so e and the figures that follow from it are rough."]}, "run_times": {"this_property": ["r²SCAN DFPT Γ-point phonons, permittivity and Born charges with their ground state (36 atoms, 3×3×3 k-mesh, further k-points of its own for the field's response): 5.1 min on 16 vCPUs (Intel Xeon).", "r²SCAN single point with Berry-phase polarisation (36 atoms, 3×3×3 k-mesh): 87 s on 4 vCPUs (Intel Xeon).", "r²SCAN single point with Berry-phase polarisation, 6 runs (36 atoms, 3×3×3 k-mesh): 17 to 29 s each on 16 vCPUs (Intel Xeon), summing to 2.3 min.", "Together these used 2.1 vCPU-hours."]}}